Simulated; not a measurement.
{"material": "amorphous SiO₂/largely crystalline HfO₂ with an oxide layer of 75% Li and 25% Pb", "family": "dipole layers between amorphous silica and largely crystalline hafnia", "design": {"dopant": "Li", "codopant": "Pb", "share": 25}, "added_cations_1e14_per_cm2": {"Li": 5.44, "Pb": 1.81}, "method": "Learned potentials made this structure. NEP89 quenched the two films, and PET-MAD relaxed them, and then, with every mass set to 25 u, melted the middle of the stack at 5000 K, held it at 3200 K for 4.5 ps, cooled it to 1400 K in 9 ps and then to 100 K, and relaxed it. r²SCAN at 500 eV (PAW, Γ point, dipole correction) then relaxed it for up to 12 steps, towards 0.12 eV/Å. Atoms tagged 0 stayed where the potentials put them, and those tagged 2 moved as one body. The undoped stacks' and crystalline oxides' values were calculated beforehand in the DFT code, with the same PAW files. A threshold shift is the vacuum step of a blank, which is the same stack with a layer of HfO₂, less this stack's.", "check_against_measurements": "This method missed its check: for six elements, differences between mean shifts were 0.32 V off, where 0.25 was allowed and predicting no change gives 0.44. That supports a large change's direction, and not its size. The other quantities are unchecked. No measured shift was compared for Li. No measured shift was compared for Pb.", "limits": "There is no silicon channel, gate metal or fixed charge, and the layer was put at the interface by hand. The potentials have no explicit long-range electrostatics. PET-MAD's energies favour large dipoles more than r²SCAN's do, so it probably exaggerates differences between layers. The slab's free faces can set its gap. The melt's height is fixed by an assumed volume for each oxide, which the added thickness mostly repeats.", "note": "This is one small glass. Its step scatters from glass to glass by 0.6 to 1.2 V, depending on the layer, so only the mean of many is a prediction. A state's shares are as the DFT code divides it among the atoms, and another division would give other shares.", "zero_of_the_shifts": "The blank only adds HfO₂ to HfO₂, which should shift nothing, yet its vacuum step lies 0.26 ± 0.05 V from that of the stack with no layer, for an unknown cause. So the zero of these shifts is unsure by about that much, and those from the blank were mostly more negative than the measured ones.", "threshold_shift_of_all_cells_V": {"mean": -0.996, "standard_error": 0.079, "cells": 126, "mean_from_the_stack_with_no_layer": -0.726}, "r2SCAN": {"vacuum_step_hafnia_less_silica_eV": -0.154, "slab_gap_eV": 4.009, "highest_filled_state_shares": {"O": 0.94, "Si": 0.0, "Hf": 0.04, "Pb": 0.02, "Li": 0.0}, "lowest_empty_state_shares": {"O": 0.38, "Si": 0.02, "Hf": 0.04, "Pb": 0.56, "Li": 0.0}, "threshold_shift_V": -1.212, "largest_force_left_eV_per_angstrom": 0.181, "dopants": {"Li": {"effective_coordination_number": 3.01, "oxygen_bond_angstrom": 1.968, "share_of_its_oxygens_on_Si": 0.75, "share_of_its_oxygens_on_Hf": 0.56}, "Pb": {"effective_coordination_number": 3.71, "oxygen_bond_angstrom": 2.444, "share_of_its_oxygens_on_Si": 0.38, "share_of_its_oxygens_on_Hf": 0.88}}, "Si_O_Si_bridges": 40, "oxygens_on_one_Si": 16, "O_O_bonds": 0}, "structure_from_the_learned_potentials": {"cell_angstrom": [10.5, 10.5, 28.0], "elements": "O O O O O Si Si O Si Si Si Si O O O O O O Si O O O Si O Si Si O Si Si O O O O O O Si O O O O Si O O O O Si Si Si O O O Si Si Si O O O O O O O Si O O O Si O O Si Si O O Hf O O O Hf Hf O O O O Hf O O Hf O O Hf O Hf O O O Hf O O O O O Hf Hf O O O O O O O Hf O O O O O O O Hf Hf Hf Hf O O O O O Hf O O Hf Hf O O Hf Hf O O Hf Hf O Hf Hf O O Pb Li O Li Li Pb Li O O O Li O Li", "tags": "0001110111010010110000111011001110100011000101001010110000100111100011111221121121211121112222111222211222222112111211222111222222121121121112211111111111111", "positions_angstrom": [[0.65, 7.372, 8.614], [7.923, 1.244, 8.842], [8.606, 9.774, 5.829], [10.18, 8.989, 13.368], [3.082, 10.189, 10.709], [7.896, 4.929, 8.988], [7.054, 9.508, 6.272], [6.785, 6.784, 11.002], [7.956, 2.35, 10.161], [5.288, 7.198, 11.511], [3.577, 5.791, 7.204], [5.037, 8.108, 15.707], [9.646, 9.429, 8.137], [1.666, 3.479, 5.277], [9.038, 8.063, 10.279], [0.365, 2.667, 7.375], [8.71, 6.803, 12.613], [1.945, 5.376, 10.959], [6.63, 6.561, 7.007], [2.725, 1.775, 6.899], [2.504, 6.864, 6.605], [7.392, 6.573, 8.452], [9.986, 7.391, 13.549], [1.204, 1.422, 11.304], [10.471, 2.421, 11.723], [6.426, 0.661, 8.58], [5.376, 0.531, 9.826], [8.386, 6.8, 11.006], [10.016, 9.482, 6.569], [9.395, 3.806, 5.505], [9.537, 2.665, 10.396], [8.916, 5.497, 10.135], [5.222, 8.832, 11.437], [0.58, 0.2, 6.386], [5.899, 2.189, 16.487], [1.262, 1.297, 7.389], [8.175, 3.65, 7.818], [7.003, 2.709, 5.578], [7.066, 3.804, 9.859], [4.239, 6.565, 10.48], [0.353, 3.848, 6.229], [1.536, 0.612, 8.817], [5.041, 6.431, 7.296], [4.74, 0.741, 12.472], [3.737, 4.37, 6.459], [2.658, 3.207, 16.867], [5.783, 1.675, 5.888], [3.136, 2.977, 5.894], [0.491, 3.801, 12.389], [4.432, 2.27, 5.16], [9.578, 7.107, 15.093], [7.929, 3.869, 6.231], [3.355, 5.226, 10.172], [1.598, 0.166, 10.362], [6.676, 9.743, 7.845], [6.801, 7.912, 6.102], [5.627, 1.62, 7.522], [6.175, 0.134, 5.446], [5.14, 6.498, 12.944], [0.434, 5.36, 6.846], [0.163, 8.031, 6.152], [10.262, 8.536, 9.35], [0.627, 9.391, 10.416], [7.154, 1.965, 11.466], [1.149, 3.8, 17.011], [0.928, 6.899, 7.058], [2.892, 5.455, 8.636], [7.207, 5.324, 6.12], [4.626, 10.321, 11.168], [1.465, 5.121, 12.474], [4.131, 3.837, 10.332], [2.749, 4.87, 13.388], [9.427, 0.202, 14.196], [1.578, 0.088, 20.827], [10.322, 8.193, 22.837], [5.093, 5.338, 16.477], [8.08, 7.725, 16.266], [3.325, 1.504, 21.31], [2.84, 9.303, 18.562], [10.444, 1.411, 19.145], [6.827, 0.134, 22.781], [6.296, 3.985, 18.38], [10.323, 6.753, 21.313], [0.695, 6.438, 13.047], [3.431, 3.434, 15.455], [8.858, 0.025, 18.695], [5.074, 7.867, 21.023], [3.498, 6.768, 19.205], [1.696, 0.471, 18.613], [6.126, 4.426, 14.315], [5.075, 9.341, 22.412], [8.586, 5.339, 20.827], [3.325, 0.135, 22.783], [8.572, 7.865, 21.025], [5.275, 2.121, 18.493], [3.432, 1.405, 19.301], [7.472, 1.099, 14.397], [6.821, 8.193, 22.84], [5.074, 2.619, 21.02], [6.826, 5.384, 22.782], [5.075, 4.09, 22.41], [9.893, 2.704, 16.65], [7.718, 9.127, 17.766], [10.328, 5.384, 22.787], [3.325, 5.386, 22.785], [3.326, 8.195, 22.837], [8.586, 0.087, 20.827], [1.577, 5.338, 20.828], [10.327, 0.133, 22.785], [6.776, 4.075, 16.179], [9.155, 3.678, 18.22], [8.575, 2.616, 21.025], [7.863, 5.792, 16.888], [6.458, 7.445, 15.174], [2.401, 1.561, 17.006], [1.574, 7.866, 21.026], [8.611, 3.522, 15.431], [5.008, 5.641, 18.447], [3.323, 6.755, 21.312], [6.822, 6.754, 21.313], [1.575, 9.34, 22.412], [5.164, 9.71, 15.358], [0.133, 9.554, 18.225], [8.253, 9.491, 15.321], [5.08, 0.092, 20.827], [10.327, 2.943, 22.834], [8.575, 9.339, 22.412], [6.823, 2.945, 22.836], [1.578, 2.616, 21.023], [1.577, 4.089, 22.412], [6.836, 0.3, 16.158], [3.327, 2.944, 22.836], [6.712, 6.545, 19.227], [4.287, 5.379, 14.514], [6.824, 1.506, 21.311], [8.493, 1.162, 17.118], [5.113, 7.886, 17.366], [8.578, 4.09, 22.412], [4.718, 9.093, 18.908], [6.947, 1.392, 19.293], [8.479, 5.371, 18.768], [10.326, 1.503, 21.31], [5.076, 5.34, 20.826], [9.578, 1.663, 12.81], [1.31, 7.513, 17.901], [5.721, 3.394, 11.242], [10.082, 6.548, 19.089], [6.92, 6.216, 13.628], [4.215, 2.46, 9.103], [3.54, 1.106, 14.557], [8.115, 2.763, 13.684], [0.068, 1.154, 15.428], [5.33, 0.102, 17.841], [3.562, 3.803, 18.151], [1.746, 4.163, 19.265], [3.784, 7.281, 15.148], [6.538, 0.969, 12.813]]}, "structure_after_r2SCAN": {"cell_angstrom": [10.5, 10.5, 28.0], "elements": "O O O O O Si Si O Si Si Si Si O O O O O O Si O O O Si O Si Si O Si Si O O O O O O Si O O O O Si O O O O Si Si Si O O O Si Si Si O O O O O O O Si O O O Si O O Si Si O O Hf O O O Hf Hf O O O O Hf O O Hf O O Hf O Hf O O O Hf O O O O O Hf Hf O O O O O O O Hf O O O O O O O Hf Hf Hf Hf O O O O O Hf O O Hf Hf O O Hf Hf O O Hf Hf O Hf Hf O O Pb Li O Li Li Pb Li O O O Li O Li", "tags": "0001110111010010110000111011001110100011000101001010110000100111100011111221121121211121112222111222211222222112111211222111222222121121121112211111111111111", "positions_angstrom": [[0.65, 7.372, 8.614], [7.923, 1.244, 8.842], [8.606, 9.774, 5.829], [10.606, 8.686, 13.335], [3.143, 9.948, 10.525], [7.935, 4.907, 8.989], [7.054, 9.508, 6.272], [7.047, 6.611, 11.29], [8.051, 2.296, 10.192], [5.436, 6.865, 11.489], [3.577, 5.791, 7.204], [5.404, 7.473, 15.732], [9.646, 9.429, 8.137], [1.666, 3.479, 5.277], [9.061, 8.021, 10.29], [0.365, 2.667, 7.375], [9.214, 6.531, 12.537], [2.251, 5.046, 10.997], [6.63, 6.561, 7.007], [2.725, 1.775, 6.899], [2.504, 6.864, 6.605], [7.392, 6.573, 8.452], [10.448, 7.079, 13.524], [1.435, 1.328, 11.291], [10.619, 2.219, 11.715], [6.426, 0.661, 8.58], [5.405, 0.381, 9.804], [8.628, 6.672, 11.034], [10.016, 9.482, 6.569], [9.395, 3.806, 5.505], [9.651, 2.524, 10.417], [9.075, 5.464, 10.006], [5.198, 8.47, 11.238], [0.58, 0.2, 6.386], [6.38, 1.693, 16.351], [1.262, 1.297, 7.389], [8.175, 3.65, 7.818], [7.003, 2.709, 5.578], [7.202, 3.781, 9.944], [4.672, 6.028, 10.353], [0.353, 3.848, 6.229], [1.536, 0.612, 8.817], [5.041, 6.431, 7.296], [4.789, 0.369, 12.399], [3.737, 4.37, 6.459], [3.055, 2.527, 16.867], [5.783, 1.675, 5.888], [3.136, 2.977, 5.894], [0.614, 3.594, 12.413], [4.432, 2.27, 5.16], [10.079, 6.73, 15.058], [7.929, 3.869, 6.231], [3.53, 4.909, 10.03], [1.693, 0.063, 10.321], [6.676, 9.743, 7.845], [6.801, 7.912, 6.102], [5.627, 1.62, 7.522], [6.175, 0.134, 5.446], [5.178, 6.147, 12.903], [0.434, 5.36, 6.846], [0.163, 8.031, 6.152], [10.257, 8.529, 9.347], [0.624, 9.378, 10.408], [7.251, 1.867, 11.486], [1.572, 3.168, 17.075], [0.928, 6.899, 7.058], [2.892, 5.455, 8.636], [7.207, 5.324, 6.12], [4.67, 10.016, 11.081], [1.775, 4.762, 12.503], [4.163, 3.45, 9.961], [3.012, 4.276, 13.386], [9.691, -0.192, 14.113], [2.06, -0.681, 20.681], [10.805, 7.425, 22.691], [5.432, 4.693, 16.413], [8.457, 7.168, 16.133], [3.808, 0.736, 21.164], [3.246, 8.552, 18.31], [10.875, 0.714, 19.002], [7.309, -0.634, 22.635], [6.77, 3.388, 18.247], [10.806, 5.984, 21.167], [1.206, 6.169, 13.081], [3.686, 2.811, 15.394], [9.252, -0.592, 18.5], [5.556, 7.099, 20.877], [3.794, 5.86, 19.056], [2.088, -0.288, 18.493], [6.451, 3.975, 14.164], [5.557, 8.572, 22.266], [9.068, 4.571, 20.681], [3.807, -0.633, 22.637], [9.054, 7.097, 20.879], [5.783, 1.555, 18.327], [4.01, 0.451, 19.127], [7.702, 0.596, 14.124], [7.303, 7.425, 22.694], [5.557, 1.85, 20.874], [7.308, 4.615, 22.636], [5.557, 3.322, 22.264], [10.258, 2.106, 16.546], [8.283, 8.361, 17.732], [10.81, 4.616, 22.641], [3.807, 4.617, 22.639], [3.808, 7.427, 22.691], [9.068, -0.681, 20.681], [2.059, 4.569, 20.682], [10.809, -0.635, 22.639], [7.176, 3.567, 16.02], [9.509, 2.983, 18.109], [9.057, 1.848, 20.879], [8.344, 5.206, 16.733], [6.778, 6.768, 15.12], [2.742, 0.881, 16.883], [2.056, 7.097, 20.88], [8.993, 2.901, 15.298], [5.478, 5.062, 18.382], [3.806, 5.987, 21.166], [7.305, 5.986, 21.167], [2.057, 8.572, 22.266], [5.545, 9.019, 15.258], [0.585, 8.899, 18.007], [8.508, 8.945, 15.121], [5.562, -0.677, 20.68], [10.809, 2.175, 22.688], [9.058, 8.571, 22.266], [7.305, 2.176, 22.69], [2.06, 1.848, 20.877], [2.06, 3.321, 22.266], [7.053, -0.234, 15.812], [3.809, 2.175, 22.69], [7.223, 5.858, 19.108], [4.587, 4.843, 14.484], [7.306, 0.738, 21.165], [8.985, 0.444, 16.785], [5.572, 7.321, 17.4], [9.06, 3.321, 22.265], [5.11, 8.787, 18.774], [7.454, 0.672, 19.114], [8.952, 4.74, 18.621], [10.808, 0.734, 21.164], [5.558, 4.572, 20.68], [9.789, 1.286, 12.712], [1.79, 6.802, 17.638], [5.67, 3.05, 11.068], [10.632, 5.786, 18.951], [7.065, 5.819, 13.423], [4.013, 2.016, 8.87], [2.978, 0.805, 14.394], [8.214, 2.318, 13.432], [0.618, 0.76, 15.101], [5.821, -0.419, 17.564], [4.057, 2.975, 18.092], [2.087, 3.79, 18.984], [4.088, 6.654, 15.284], [6.545, 0.702, 12.698]]}, "run_times": ["melt and quench of 2 cells with the learned potential PET-MAD, 64 runs (157 atoms): 3,296 to 5,521 s each on 4 vCPUs (AMD EPYC, Intel Xeon).", "r²SCAN relaxation, 126 runs (157 atoms): 100 to 691 s each on 16 vCPUs (AMD EPYC, Intel Xeon).", "HSE06 single point, 4 runs (157 atoms): 333 to 671 s each on 16 vCPUs (AMD EPYC, Intel Xeon)."]}